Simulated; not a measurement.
{"formula": "WRh5", "space_group": "Amm2", "property": "electric field gradients and quadrupole couplings", "method": {"name": "r²SCAN", "program": "dft", "known_error": "In our tests on 74 crystals, 83 quadrupole couplings of various elements lay typically 10% from the measured ones, and within 25% four times in five, though small ones can be far off."}, "notes": ["The gradients are for atoms at rest. Vzz is the tensor's principal value of largest size. A site's number counts its element's sites in the structure's order.", "Spin–orbit coupling is left out, which can move the gradients at and beside W. In our tests it moved some heavy elements' by next to nothing, and Bi's in Bi₂Se₃ by over half.", "We haven't compared a gradient at W with measurement, so the known error doesn't cover it."], "caution": "Some of these results are doubtful; see the notes after them.", "values": {"sites": {"W": {"Vzz_1e21_V_per_m2": -3.54, "asymmetry": 0.93}, "Rh1": {"Vzz_1e21_V_per_m2": 1.45, "asymmetry": 0.99}, "Rh2": {"Vzz_1e21_V_per_m2": -1.9, "asymmetry": 0.14, "Vzz_axis": "along b (towards a neighbouring Rh)"}, "Rh3": {"Vzz_1e21_V_per_m2": 1.5, "asymmetry": 0.02, "Vzz_axis": "along c"}, "Rh4": {"Vzz_1e21_V_per_m2": -2.8, "asymmetry": 0.64, "Vzz_axis": "along a"}, "Rh5": {"Vzz_1e21_V_per_m2": 0.75, "asymmetry": 0.67, "Vzz_axis": "along b (towards a neighbouring Rh)"}}}, "structure": {"cell": {"a": 4.351, "b": 2.733, "c": 14.134}, "sites": [["W", "2a", 0, 0, 0], ["Rh", "2a", 0, 0, 0.3327], ["Rh", "2a", 0, 0, 0.662], ["Rh", "2b", 0.5, 0, 0.1099], ["Rh", "2b", 0.5, 0, 0.4424], ["Rh", "2b", 0.5, 0, 0.7755]], "relaxed_in": "r²SCAN", "starting_structure": "a calculated one from the Alexandria database"}, "ground_state": {"method": "r²SCAN", "program": "dft", "energy_above_hull_meV_per_atom": 62, "magnetic_order": "none"}, "notes_on_the_results": {"notes": ["At Rh5, a coarser mesh of k-points changes the gradient by 6%.", "By Löwdin's projections, Rh2's d orbitals hold 8.20 electrons, and dxy + dx²−y² − (dxz + dyz)/2 − dz² is −0.07, with z along the axis of Vzz; Rh3's d orbitals hold 8.18 electrons, and dxy + dx²−y² − (dxz + dyz)/2 − dz² is +0.02, with z along the axis of Vzz; Rh4's d orbitals hold 8.19 electrons, and dxy + dx²−y² − (dxz + dyz)/2 − dz² is +0.01, with z along the axis of Vzz. These counts move charge from anions to cations, so they compare only between sites with like neighbours, and to about 0.03 electron. A positive imbalance makes Vzz more positive, but uneven p orbitals, which aren't counted, often outweigh it.", "At W, a coarser mesh of k-points may change the gradient by up to a quarter, or by 0.04 × 10²¹ V/m² where it is small.", "Where the asymmetry is near 1, Vzz's sign and axis say little.", "The remaining notes are on the crystal's structure and ground state.", "Another structure of this formula, one from Alexandria in space group Cmmm, lies 62 meV per atom below the crystal."]}, "run_times": {"this_property": ["r²SCAN single point with electric field gradients (6 atoms, 4,800 k-points): 47 s on 16 vCPUs (Intel Xeon).", "r²SCAN single point with electric field gradients (6 atoms, 2,250 k-points): 61 s on 4 vCPUs (Intel Xeon).", "r²SCAN single point (6 atoms, 1,080 k-points): 99 s on 4 vCPUs (Intel Xeon).", "Together these used 23 vCPU-minutes."]}}